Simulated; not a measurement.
{"formula": "La3Si2", "space_group": "P4/mbm", "property": "relaxed structure and ground state", "method": {"name": "r²SCAN+D3", "program": "dft", "in_general": "The crystal is relaxed with density functional theory in a plane-wave PAW code, using r²SCAN+D3, with spin. That is r²SCAN, a meta-GGA functional, with the D3(BJ) correction for dispersion forces. DFT starts from a learned potential's guess (PET-MAD or PET-OMat) where that lies near the starting structure, and from the starting structure too where the guess goes far. A few collinear magnetic orders are tried wherever a moment survives, and the relaxation keeps the starting symmetry unless such an order lowers it. All this is at 0 K, for perfectly ordered crystals, without zero-point energy, spin–orbit coupling or a Hubbard U. D3 adds an attraction between pairs of atoms, whose strength goes by their elements and their numbers of neighbours. It is used with Becke–Johnson damping and without its three-body term. D4 has one, but its pair terms differ too, since they depend on charges and have other fitted numbers. In the binding between layers, chains or molecules, that difference outweighed the triples in about half of 38 crystals that we compared. For some elements the pairs' strength can change abruptly with the number of neighbours, which put steps of up to 75 meV per atom in the energies of their measured crystals as we scaled the cells. Such steps turned up with Cr, Mn, Fe, Co, Ni, Ge, Mo, Tc, Ru, Pd, In, Sn, W, Re, Tl and Pb, though seldom with some of them."}, "values": {"volume_Å3_per_atom": 27.74, "density_g_per_cm3": 5.66, "formation_energy_eV_per_atom": -0.717, "band_gap_eV": 0.0, "magnetic_order": "ferromagnetic", "net_spin_moment_μB_per_formula_unit": 0.71, "largest_atomic_spin_moment_μB": 0.12}, "structure": {"cell": {"a": 7.908, "c": 4.436}, "sites": [["La", "2a", 0, 0, 0], ["La", "4h", 0.1766, 0.6766, 0.5], ["Si", "4g", 0.3914, 0.8914, 0]], "relaxed_in": "r²SCAN+D3", "starting_structure": "a calculated one from the Materials Project", "before_relaxation": {"space_group": "P4/mbm", "cell": {"a": 7.956, "c": 4.459}, "sites": [["La", "2a", 0, 0, 0], ["La", "4h", 0.1759, 0.6759, 0.5], ["Si", "4g", 0.391, 0.891, 0]]}}, "notes_on_the_results": {"notes": ["Relaxed La₃Si₂: space group P4/mbm, 10 atoms in the primitive cell, 27.74 Å³ per atom, 5.66 g/cm³", "Neighbours: La1 has 4 Si at 3.21 Å and 8 La at 3.66 Å. La2 has 6 Si (4 at 3.21 and 2 at 3.27 Å) and 5 La (4 at 3.66 and 1 at 3.95 Å). Si has 1 Si at 2.43 Å and 8 La (6 at 3.21 and 2 at 3.27 Å).", "Formation energy: −0.717 eV per atom, from double hcp La (space group P6_3/mmc) and Si (space group Fd-3m).", "Magnetism: undecided, since the lowest states are too close to rank with confidence. One has no moments, and the results here are for another, which is ferromagnetic, with a net moment of 0.71 μB per formula unit (μ₀M = 0.060 T). The moments within atomic spheres, whose radii are about 0.4 of each atom's shortest bond and so grow with it, are La1 0.12, La2 0.09 μB. DFT often gives a metal weak moments that the real one lacks, so these may not be real.", "No state is clearly lower than this one, of those found from eight collinear starts. On the structure relaxed from parallel spins, rougher runs with fewer k-points give the states these energies in meV per La: parallel, 0; no moments, +2.7. With each relaxed and with the full k-points, the best other state lies 3.5 meV per La higher. One rougher run, whose opposed spins are slight within the atomic spheres, ended 1.2 meV per La above parallel spins, and isn't counted among the other states.", "Band gap (r²SCAN+D3): none, so it is a metal. The density of states at the Fermi level, averaged over about 0.1 eV, is 0.80 per eV per atom. Its spin polarisation is 31%, in favour of the majority spin."]}, "run_times": {"this_calculation": ["r²SCAN+D3 single point, 7 runs (10 atoms): from 8 s (128 k-points, light settings) to 40 s (128 k-points, spin-polarised, light settings) on 4 vCPUs, summing to 2.2 min.", "r²SCAN+D3 single point, 6 runs (spin-polarised): from 14 s (20 atoms, 64 k-points, light settings) to 43 s (10 atoms, 128 k-points, light settings) on 16 vCPUs, summing to 2.4 min.", "r²SCAN+D3 relaxation, 3 runs (10 atoms, 4 steps): from 6 s (160 k-points) to 19 s (160 k-points, spin-polarised) on 16 vCPUs, summing to 37 s.", "r²SCAN+D3 single point with band energies (10 atoms, 350 k-points, bands at 90 k-points, spin-polarised): 20 s on 16 vCPUs (AMD EPYC).", "s-dftd3, D3 dispersion energies at several volumes (10 atoms): 1 s on 4 vCPUs (AMD EPYC).", "Together these used 62 vCPU-minutes."]}}